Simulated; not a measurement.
{"formula": "Ca4AgIn12", "space_group": "Im-3m", "property": "orbital make-up of the electronic states", "method": {"name": "r²SCAN, with Löwdin's projections of the states", "program": "our DFT code", "known_error": "In our tests on 61 crystals, our DFT code and VASP agreed within 0.05 eV on a centre and 1 point on a share nine times in ten, but another choice of orbitals often changes a share by 10 to 60% of itself, and typically moves a centre by 0.1 eV, or by 0.3 for an early metal's d and 0.7 for a metal's p."}, "notes": ["Our DFT code projects the states on free atoms' orbitals, made orthogonal by Löwdin's method, and our own script averages over energy, so counts and shares are approximate.", "A shell's centre is the mean energy of the middle 80% of its filled states, over all its element's atoms, and its marks are the means around their 10% and 90% points. Its count includes its share of the bonds, so a formally empty shell has one too.", "Energies are from the Fermi level, and states are counted down to −12 eV, or −17 for In 5s and In 5p. A shell may have gaps between its marks, so its centre is a mean and needn't be a level. Weight in a distant band can pull a mark far out, and the centre too.", "Densities of states are of both spins, and are converged to about 5%, except beside narrow peaks and in dips. Those at the Fermi level are averaged over about 0.1 eV, so beside a steep edge they take in its tail.", "The rest of the states lies in shells that aren't named, such as most elements' outer s, or in no orbital, as between the atoms. Most metals' empty p shells aren't projected on, so their neighbours' counts and shares take in part of that weight.", "The empty d shell of Ca is projected on for the shares, and not for the counts.", "The d shell of Ca is wide enough to take in part of the neighbours' states, so its weight at the Fermi level can be too high.", "These states are calculated without spin–orbit coupling, which would split In 5p."], "values": {"filled_shells": {"Ag 4d": {"electrons_per_atom": 9.7, "centre_eV": -5.5, "lower_mark_eV": -6.1, "upper_mark_eV": -4.7}, "In 5s": {"electrons_per_atom": 1.3, "centre_eV": -5.19, "lower_mark_eV": -8.3, "upper_mark_eV": -1.4}, "In 5p": {"electrons_per_atom": 2.2, "centre_eV": -2.74, "lower_mark_eV": -6.9, "upper_mark_eV": -0.5}}, "states_at_the_fermi_level_per_eV_per_atom": 0.44, "mean_states_per_eV_per_atom_in_ranges_from_the_fermi_level": {"−1.5 to 0 eV": 0.46, "−0.3 to 0 eV": 0.43, "0 to 0.3 eV": 0.42, "0 to 1.5 eV": 0.39}, "shares_at_the_fermi_level_percent": {"In 5p": 60, "Ca 3d": 23, "In 5s": 12, "Ag 4d": 1, "the rest": 4}, "states_at_the_fermi_level_per_eV_per_atom_of_its_element": {"Ca 3d": 0.44, "Ag 4d": 0.042, "In 5s": 0.074, "In 5p": 0.37}}, "structure": {"cell": {"a": 9.565}, "sites": [["Ca", "8c", 0.25, 0.25, 0.25], ["Ag", "2a", 0, 0, 0], ["In", "12d", 0.25, 0, 0.5], ["In", "12e", 0.2913, 0, 0]], "relaxed_in": "r²SCAN", "starting_structure": "a calculated one from the Alexandria database"}, "ground_state": {"method": "r²SCAN", "program": "our DFT code", "energy_above_hull_meV_per_atom": 48, "magnetic_order": "none"}, "notes_on_the_results": {"notes": ["Within 1.5 eV of the Fermi level the density of states, per eV and atom and averaged over about 0.1 eV, is highest (0.59) at +1.05 eV. Within 1.5 eV of the Fermi level it is lowest (0.26) at +0.80 eV."]}, "run_times": {"this_property": ["Our DFT code, r²SCAN single point with density of states, 2 runs (17 atoms, 6×6×6 k-mesh, 10×10×10 k-mesh for the density of states): 23 to 27 s each on 16 vCPUs (AMD EPYC).", "Of these, the runs added for the analysis of the shells (methods run: r²SCAN) used 7.2 vCPU-minutes.", "Of these, the runs added for the analysis of the Fermi level (methods run: r²SCAN) used 6.1 vCPU-minutes.", "A calculation may also rest on runs that weren't added for it."]}}